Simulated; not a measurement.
{"formula": "PrOsPO", "space_group": "P4/nmm", "property": "surface energy and work function", "of": {"face": "(1 0 1)", "termination": "P, with OsO at 0.51 Å beneath it as cut"}, "method": {"name": "r²SCAN on a slab", "program": "our DFT code", "known_error": "In our r²SCAN tests, work functions were 0.2 eV too low on average and up to 0.7 (37 faces of 16 crystals), and five elements' mean surface energies within 21% of measurement; compounds' are untested."}, "notes": ["The surface stress is rough: in our test on one face of a metal, it went from 0.8 to 1.9 N/m with the mesh and the thickness.", "The cut breaks 10.6 Pr–P (3.39 Å), 5.3 Os–Os (2.86 Å), 5.3 Os–P (2.34 Å) and 5.3 Pr–O (2.36 Å) bonds per nm², for the two new faces together.", "The slab is bare and stoichiometric. A learned potential (PET-OMat) chose its cut and starting positions, from which r²SCAN relaxed it. A reconstruction may have been missed, and no other thickness was tried.", "The values leave out spin–orbit coupling.", "The remaining notes are on the crystal's structure and ground state.", "Pr is calculated as trivalent, with its 4f electrons held in the core, so their moment and levels are left out. Its PAW file is pslibrary's, regenerated with an added f projector that was set by agreement with VASP.", "The ground state's values with spin–orbit coupling are our DFT code's without it, plus the changes that VASP finds in r²SCAN, since our DFT code can't add it with our PAW files that hold 4f electrons in the core."], "values": {"surface_energy_J_per_m2": 1.51, "work_function_eV": 4.32, "tensile_surface_stress_averaged_over_directions_N_per_m": 1.3, "outer_atoms_move_out_from_slab_middle_A": {"P": -0.09}}, "structure": {"origin_choice": 2, "cell": {"a": 4.047, "c": 8.387}, "sites": [["Pr", "2c", 0.25, 0.25, 0.3562], ["Os", "2a", 0.75, 0.25, 0], ["P", "2c", 0.25, 0.25, 0.8595], ["O", "2b", 0.75, 0.25, 0.5]], "relaxed_in": "r²SCAN", "starting_structure": "a calculated one from the Materials Project", "slab": {"atoms": 24, "thickness_A": 10.9, "surface_cell": {"a": 4.05, "b": 9.31, "gamma": 90.0}}}, "ground_state": {"method": "r²SCAN", "program": "our DFT code", "energy_above_hull_meV_per_atom": 0, "magnetic_order_without_4f_moments": "none"}, "run_times": {"this_property": ["The learned potential PET-OMat, first guess at the structure, which DFT may not use (8 atoms): 12 s on 4 vCPUs (AMD EPYC).", "The learned potential PET-OMat, screening and relaxations of candidate slabs, 3 runs (at most 112 atoms): from 27 s (1 face) to 2.9 min (13 faces) on 16 vCPUs (AMD EPYC), summing to 4.0 min.", "Our DFT code, r²SCAN relaxation in a fixed cell, 3 runs (cell with vacuum): from 14 s (16 atoms, 81 k-points, 5 steps) to 38 s (24 atoms, 36 k-points, 7 steps) on 16 vCPUs (AMD EPYC), summing to 77 s.", "Our DFT code, r²SCAN single point, 3 runs (cell with vacuum): from 18 s (16 atoms, 196 k-points) to 36 s (24 atoms, 84 k-points) on 16 vCPUs (AMD EPYC), summing to 80 s.", "Our DFT code, r²SCAN single point, 3 runs (8 atoms): from 20 s (1,568 k-points) to 53 s (1,512 k-points) on 4 vCPUs (AMD EPYC), summing to 1.8 min.", "Together these used 1.9 vCPU-hours.", "These runs were for 3 cuts of its faces together."]}}